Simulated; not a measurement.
{"material": "P4/nmm LaOF(001) on monolayer MoS₂", "what": "A dielectric film's permittivity, and the inverse capacitance of its ideal interface, calculated in r²SCAN+rVV10", "check_against_measurements": "The interface capacitance from this method failed its check against measurements, so it is only an ideal, abrupt interface's and shouldn't be taken for a real device's. On six measured capacitors it did worse than guessing, being about 60 m²/F too low for two of amorphous Al₂O₃, for which sapphire stood in, and from 7 too low to 9 too high for the others. The permittivities were far better than guessing, but also missed the bars that were set beforehand: the static one through a few crystals with soft modes, and the electronic one narrowly.", "cell": {"method": "Both lattices are from r²SCAN+rVV10 in VASP, and the channel is strained to fit the film. This is the pair's smallest fit, whose faces needn't be those that would grow. The learned potential PET-MAD, with D3's dispersion, relaxed 32 placings and chose the endings and how the two lie, on a thicker channel that was then cut to one layer. r²SCAN+rVV10 in our DFT code then relaxed the stack to 0.01 eV/Å, within any symmetry that it nearly had, and with the channel's furthest plane of atoms held where that potential left it. The DFT runs have no spin. It wasn't searched for unstable modes, and nothing tests whether the two would react.", "film": {"bulk_lattice_lengths_A": [4.059, 4.059, 5.797], "atoms": 192, "thickness_between_outer_atoms_A": 22.4, "plane_at_the_interface_before_relaxing": "8 F"}, "channel": {"bulk_lattice_lengths_A": [3.175, 3.175, 12.402], "atoms": 45, "thickness_between_outer_atoms_A": 3.1, "plane_at_the_interface_before_relaxing": "15 S", "strain_in_the_plane": "+2.3% and −1.6%"}, "shortest_distance_across": "2.88 Å, from the channel's S to the film's F"}, "warnings": ["The film meets the channel with a bare cut of its crystal, whose atoms lack neighbours. A real, passivated face may lie further off, and each Å of vacuum adds 11.3 m²/F."], "definitions": "The permittivity is along the film's normal. For a film of thickness t, 1/C per area is t/(ε ε₀) plus this one interface's inverse capacitance, and a capacitor's other interface adds its own. t counts from where the film would begin if all its atoms had the density of its middle, and each Å by which that plane is moved into the film adds 11.29/ε m²/F. A negative value only means that the film acts thinner than t. The added oxide thickness is the same quantity in Å of SiO₂. The channel's quantum capacitance is left out, and is a further term in series, which can be far larger. Here t counts from 1.88 Å above the channel's highest atom. Our DFT code's own output counts t from the input's dielectric_boundary, midway between the two sides, so it prints another value.", "with_relaxed_ions": {"method": "r²SCAN+rVV10, on 3×3 k-points with 0.026 eV of Fermi–Dirac smearing. A charged sheet over the film draws in 3×10¹² electrons per cm², and the values come from a straight line through the potential's change in the film. The ions relax in its field, at 0 K, with the film free along its normal and in shear but clamped in its plane. Constant forces cancel those that the first relaxation left.", "program": "Our DFT code (PAW, 500 eV)", "known_error": "The permittivity was a median of 4% from measurements at room temperature, on 39 crystals, but four of the five measured above 30 came out 18 to 110% too high. The inverse capacitance failed its check, and in trials on about 40 stacks a thicker film, a tighter relaxation or an electrode's finer k-mesh moved it by up to 0.8 m²/F, but for one that then fell into another structure.", "warnings": ["Some of these results are doubtful; see the notes after them."], "errors_from_the_lines_bend_and_any_leak_alone": {"permittivity": 0.5, "inverse_capacitance_m2_per_F": 0.7}, "static_permittivity": 10.7, "inverse_interface_capacitance_m2_per_F": 4.1, "added_oxide_thickness_A": 1.4, "notes_on_the_results": {"warnings": ["The gate stack's results may be inaccurate because the permittivity varies by 5.1% near the middle of the film. Use a thicker film of one material."]}}, "with_frozen_ions": {"method": "r²SCAN+rVV10, on 3×3 k-points with 0.026 eV of Fermi–Dirac smearing. A charged sheet over the film draws in 3×10¹² electrons per cm², and the values come from a straight line through the potential's change in the film. The ions are frozen.", "program": "Our DFT code (PAW, 500 eV)", "known_error": "The permittivity was 5% too high on average, against 36 measured crystals. This inverse capacitance wasn't compared with measurements. A k-mesh twice as fine moved it by up to 0.3 m²/F on ten electrodes. VASP repeated it within 0.5 on five of the six stacks that had a value in both codes.", "warnings": ["Some of these results are doubtful; see the notes after them."], "errors_from_the_lines_bend_and_any_leak_alone": {"permittivity": 0.06, "inverse_capacitance_m2_per_F": 0.8}, "electronic_permittivity": 3.15, "inverse_interface_capacitance_m2_per_F": 8.6, "added_oxide_thickness_A": 3.0, "notes_on_the_results": {"warnings": ["The gate stack's results may be inaccurate because the permittivity varies by 1.8% near the middle of the film. Use a thicker film of one material."]}}, "bulk_crystal": {"method": "The dielectric response of the film's bulk crystal in r²SCAN+rVV10, along the film's normal, at 0 K and in a fixed cell", "program": "our DFT code", "known_error": "Against measurements, the electronic value was 5% too high on average (41 crystals). The static one was a median of 5% off (43), but up to 60% too high where a mode is soft, and over three times too high in rutile.", "pressure_at_this_lattice_GPa": 0.3, "static_permittivity": 10.7, "electronic_permittivity": 3.15}, "structure": {"about": "As relaxed above. The first 192 atoms are the film's.", "cell_in_the_plane_A": [[8.117, 8.117], [-8.117, 8.117]], "symbols": "F La O O La F F La O O La F F La O O La F F La O O La F F La O O La F F La O O La F F La O O La F F La O O La F F La O O La F F La O O La F F La O O La F F La O O La F F La O O La F F La O O La F F La O O La F F La O O La F F La O O La F F La O O La F F La O O La F F La O O La F F La O O La F F La O O La F F La O O La F F La O O La F F La O O La F F La O O La F F La O O La F F La O O La F F La O O La F F La O O La F F La O O La F F La O O La F S Mo S S Mo S S Mo S S Mo S S Mo S S Mo S S Mo S S Mo S S Mo S S Mo S S Mo S S Mo S S Mo S S Mo S S Mo S", "positions_A": "-4.06 4.09 33.94; -4.06 6.12 32.60; -4.06 4.09 31.19; -2.03 6.12 31.47; -2.03 4.09 30.06; -4.06 4.08 28.36; -2.03 6.12 28.47; -4.06 6.11 26.77; -4.06 4.08 25.49; -2.03 6.11 25.53; -2.03 4.08 24.25; -4.06 4.08 22.60; -2.03 6.11 22.61; -4.06 6.12 20.96; -4.06 4.08 19.72; -2.03 6.11 19.69; -2.04 4.08 18.44; -4.06 4.08 16.86; -2.04 6.13 16.78; -4.06 6.16 15.18; -4.06 4.08 14.09; -2.06 6.14 13.82; -2.23 4.09 12.66; 0.93 6.05 11.52; -4.06 8.14 33.94; -4.06 10.17 32.60; -4.06 8.15 31.19; -2.03 10.17 31.47; -2.03 8.14 30.06; -4.06 8.14 28.36; -2.03 10.17 28.48; -4.06 10.17 26.77; -4.06 8.14 25.49; -2.03 10.17 25.53; -2.03 8.14 24.25; -4.06 8.15 22.60; -2.02 10.17 22.62; -4.06 10.17 20.96; -4.06 8.15 19.70; -2.02 10.17 19.72; -2.02 8.15 18.45; -4.06 8.18 16.84; -1.99 10.19 16.84; -4.06 10.22 15.22; -4.06 8.18 14.00; -2.04 10.19 14.03; -2.10 8.31 12.67; -0.92 10.21 11.56; -8.12 8.14 33.94; 0.00 2.06 32.60; 0.00 0.03 31.19; -6.09 10.17 31.47; -6.09 8.14 30.06; 0.00 0.03 28.35; 2.03 2.06 28.48; 0.00 2.06 26.77; 0.00 0.03 25.49; 2.03 2.06 25.53; -6.09 8.14 24.25; 0.00 0.02 22.59; 2.03 2.06 22.62; -0.01 2.05 20.96; 0.00 0.02 19.70; 2.02 2.05 19.72; -6.09 8.15 18.45; 0.00 0.02 16.75; 1.99 2.07 16.84; -0.06 2.04 15.10; -8.12 8.13 13.80; 2.04 2.07 14.03; -6.01 8.31 12.67; -4.06 9.44 11.61; 0.00 4.09 33.94; 0.00 6.12 32.60; 0.00 4.09 31.19; 2.03 6.12 31.47; 2.03 4.09 30.06; 0.00 4.08 28.35; 2.03 6.11 28.48; 0.00 6.11 26.77; 0.00 4.08 25.49; 2.03 6.11 25.53; 2.03 4.08 24.25; 0.00 4.08 22.60; 2.03 6.11 22.62; -0.01 6.11 20.96; -0.01 4.08 19.70; 2.02 6.11 19.72; 2.01 4.08 18.45; -0.04 4.08 16.75; 2.00 6.09 16.84; -0.06 6.11 15.11; -0.06 4.08 13.81; 2.04 6.08 14.02; 1.95 4.08 12.65; 4.06 6.77 11.64; 0.00 8.14 33.94; 0.00 10.17 32.60; 0.00 8.14 31.19; 2.03 10.17 31.47; 2.03 8.14 30.06; 0.00 8.14 28.35; 2.03 10.17 28.47; 0.00 10.17 26.77; 0.00 8.14 25.49; 2.03 10.17 25.53; 2.03 8.14 24.25; 0.00 8.14 22.59; 2.03 10.17 22.61; 0.01 10.17 20.96; 0.00 8.14 19.70; 2.03 10.17 19.69; 2.03 8.12 18.45; 0.00 8.14 16.75; 2.04 10.15 16.77; 0.06 10.16 15.10; 0.01 8.13 13.80; 2.07 10.13 13.80; 2.10 7.96 12.66; 4.06 10.80 11.66; 0.00 12.20 33.94; 0.00 14.23 32.60; 0.00 12.20 31.19; 2.03 14.23 31.47; 2.03 12.20 30.06; 0.00 12.20 28.35; 2.03 14.23 28.47; 0.00 14.23 26.77; 0.00 12.20 25.49; 2.03 14.23 25.53; 2.03 12.20 24.25; 0.01 12.20 22.60; 2.03 14.23 22.61; 0.01 14.23 20.96; 0.01 12.20 19.70; 2.03 14.23 19.69; 2.04 12.20 18.44; 0.04 12.19 16.75; 2.04 14.25 16.78; 0.06 14.23 15.11; 0.06 12.20 13.81; -6.06 6.14 13.82; 2.23 12.20 12.66; -4.06 5.55 11.72; -4.06 12.20 33.94; 4.06 6.12 32.60; 4.06 4.09 31.19; -2.03 14.23 31.47; -2.03 12.20 30.06; 4.06 4.08 28.36; 6.09 6.11 28.48; 4.06 6.11 26.77; 4.06 4.08 25.49; 6.09 6.11 25.53; -2.03 12.20 24.25; 4.06 4.08 22.60; 6.09 6.11 22.62; 4.06 6.11 20.96; 4.06 4.08 19.69; 6.10 6.11 19.72; -2.01 12.20 18.45; 4.06 4.08 16.81; 6.12 6.09 16.84; 4.06 6.05 15.21; 4.06 4.07 13.77; -2.03 14.20 14.02; -1.95 12.19 12.65; -0.93 14.16 11.52; 4.06 8.14 33.94; 4.06 10.17 32.60; 4.06 8.14 31.19; 6.09 10.17 31.47; 6.09 8.14 30.06; 4.06 8.14 28.36; -2.03 2.06 28.47; 4.06 10.17 26.77; 4.06 8.14 25.49; -2.03 2.05 25.53; 6.09 8.14 24.25; 4.06 8.14 22.60; -2.03 2.05 22.61; 4.06 10.16 20.96; 4.06 8.13 19.70; -2.03 2.05 19.69; 6.09 8.12 18.45; 4.06 8.09 16.83; -2.04 2.03 16.77; 4.06 10.11 15.17; 4.06 8.09 13.99; 6.05 10.13 13.80; 6.02 7.96 12.66; 0.93 2.10 11.56; -4.06 6.79 6.00; -4.06 5.00 7.58; -4.06 6.83 9.11; -5.68 9.52 6.00; -5.68 7.70 7.54; -5.68 9.50 9.10; 0.81 4.10 6.03; 0.81 2.28 7.57; 0.81 4.09 9.12; 2.44 12.22 6.03; 2.44 10.39 7.57; 2.43 12.21 9.13; 0.81 14.91 6.01; 0.81 13.11 7.58; 0.82 14.93 9.12; -0.82 1.39 6.01; 7.31 7.69 7.56; -0.82 1.38 9.12; -2.44 4.10 6.03; 5.68 10.39 7.57; -2.43 4.10 9.13; 0.82 9.51 6.01; 0.81 7.69 7.56; 0.82 9.50 9.12; -0.81 12.22 6.03; -0.81 10.39 7.57; -0.81 12.20 9.12; 5.69 6.79 6.01; -2.43 13.11 7.58; 5.68 6.82 9.10; 4.06 9.52 6.00; 4.06 7.69 7.54; 4.06 9.48 9.11; -2.43 9.52 6.00; -2.44 7.70 7.54; -2.43 9.50 9.10; 4.06 4.10 6.02; -4.06 10.39 7.56; 4.06 4.09 9.14; 2.43 6.79 6.01; 2.43 4.99 7.58; 2.44 6.82 9.10; -0.81 6.80 6.01; -0.81 4.99 7.58; -0.82 6.82 9.12"}, "notes_on_the_results": {"warnings": ["At the interface, 2 F of the film's atoms lost at least half of their bonds within it."]}, "run_times": ["structure search with the learned potential PET-MAD and D3 (282 atoms): 632 s on 16 vCPUs (AMD EPYC).", "r²SCAN+rVV10 relaxation of the stack in our DFT code (237 atoms): 709 s on 32 vCPUs (AMD EPYC).", "r²SCAN+rVV10 gating of the stack with frozen ions in our DFT code (237 atoms): 894 s on 32 vCPUs (AMD EPYC).", "r²SCAN+rVV10 gating of the stack with relaxed ions in our DFT code (237 atoms): 2,383 s on 60 vCPUs (Intel Xeon).", "r²SCAN+rVV10 dielectric response of the bulk crystal in our DFT code (6 atoms): 29 s on 16 vCPUs (AMD EPYC)."]}